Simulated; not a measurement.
{"formula": "InGaP2", "space_group": "P-4m2", "property": "Bader charges", "method": {"name": "r²SCAN, with Bader's analysis of the density", "program": "our DFT code", "known_error": "In our tests on over 100 crystals, our DFT code's and VASP's mean charges of an element differed by 0.01 e in the median, and by about 0.3 e at most, in perchlorates, where our DFT code's match a calculation with all the electrons."}, "notes": ["A Bader charge is not an oxidation state: in a salt it's usually smaller, and in an alloy it also counts how the atoms share the space.", "Our own script averages the atoms' charges, and gives any maximum of the density on a bond between two like atoms of a non-metal or metalloid to those atoms.", "The remaining notes are on the crystal's structure and ground state.", "The gap in r²SCAN is typically 20 to 30% too narrow, by our tests."], "caution": "The crystal's structure or ground state is in some doubt; see the notes after the results.", "values": {"mean_charges_e": {"In": 0.95, "Ga": 0.92, "P": -0.94}, "mean_basin_volumes_Å3": {"In": 20.9, "Ga": 15.3, "P": 27.7}}, "structure": {"cell": {"a": 4.002, "c": 5.718}, "sites": [["In", "1a", 0, 0, 0], ["Ga", "1c", 0.5, 0.5, 0.5], ["P", "2g", 0, 0.5, 0.2714]], "relaxed_in": "r²SCAN", "starting_structure": "an ordered model of a disordered alloy, made by putting other elements into a structure from the Materials Project or the Crystallography Open Database and relaxing it with the learned potential PET-OMat"}, "ground_state": {"method": "r²SCAN", "program": "our DFT code", "energy_above_hull_meV_per_atom": 29, "magnetic_order": "none"}, "notes_on_the_results": {"notes": ["The remaining notes are on the crystal's structure and ground state.", "Another structure of this formula, one from Alexandria in space group I-42d, lies 17 meV per atom below the crystal."]}, "run_times": {"this_property": ["Our DFT code, r²SCAN single point with Bader charges (4 atoms, 392 k-points): 4 s on 4 vCPUs (AMD EPYC)."]}}